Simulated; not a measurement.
{"material": "amorphous In₆₆Sn₂₃Al₁₁ oxide", "nominal_atomic_percent": {"Al": 4.21, "In": 25.24, "O": 61.76, "Sn": 8.8}, "how_its_cells_were_made": "The learned potential PET-MAD-S 1.6 cooled 6 melts of about 102 atoms (starting temperature 3400 to 4200 K) at 74 to 93 K/ps, with its pressure corrected to DFT's, to 45% of their starting temperature, and then to 300 K in a few ps. VASP, in r²SCAN+rVV10 without spin, then relaxed each glass's atoms and volume at 0 K. Springs kept the hot anions from pairing. So fast a quench leaves more disorder than a real glass has, and the composition may really crystallise or unmix.", "cell": "Number 4 of 6. One cell's values scatter about the glass's.", "atoms_in_the_cell": {"Al": 4, "In": 26, "O": 63, "Sn": 9}, "structure": {"method": "A learned potential's quench, last relaxed in r²SCAN+rVV10 by our DFT code.", "cubic_cell_side_angstrom": 11.045, "positions_angstrom": {"Al": [[4.88, 8.56, 8.57], [1.62, 2.37, 6.41], [0.43, 8.45, 8.06], [4.69, 2.29, 3.23]], "In": [[1.89, 5.93, 8.23], [7.05, 0.86, 8.1], [6.7, 6.64, 7.1], [3.64, 10.22, 2.53], [8.89, 1.48, 0.15], [8.47, 8.97, 9.13], [8.56, 8.65, 2.87], [0.53, 7.02, 5.26], [0.16, 11.02, 2.27], [0.9, 3.0, 9.97], [8.8, 5.87, 4.25], [5.98, 10.48, 4.82], [10.69, 5.42, 0.71], [2.35, 6.95, 2.37], [6.65, 3.78, 5.63], [10.96, 8.7, 0.09], [9.95, 3.35, 6.43], [2.8, 3.7, 1.59], [5.54, 7.43, 2.4], [3.14, 4.94, 4.95], [2.93, 9.06, 10.61], [10.69, 0.65, 8.29], [9.57, 5.95, 8.83], [0.13, 3.94, 3.55], [3.79, 7.97, 5.28], [7.58, 4.97, 1.31]], "O": [[7.67, 0.79, 4.53], [1.52, 7.98, 9.37], [2.47, 6.67, 6.27], [8.59, 4.75, 10.51], [0.47, 8.98, 6.41], [9.49, 7.45, 10.38], [5.59, 0.1, 6.78], [3.18, 5.53, 0.76], [10.48, 5.13, 5.34], [1.93, 0.11, 3.34], [6.21, 2.86, 7.53], [4.59, 2.47, 1.5], [9.46, 4.83, 2.39], [9.69, 1.46, 2.19], [3.43, 1.98, 6.19], [7.08, 5.78, 5.33], [5.9, 6.03, 0.81], [7.58, 2.77, 1.34], [3.74, 1.74, 8.71], [0.64, 7.1, 1.23], [5.48, 3.57, 10.22], [1.44, 0.5, 6.84], [1.41, 10.05, 0.65], [9.86, 9.6, 1.64], [10.55, 9.69, 8.94], [6.04, 0.82, 9.99], [0.47, 2.63, 7.9], [8.61, 3.45, 4.68], [10.56, 10.64, 4.42], [3.38, 4.73, 9.02], [9.42, 1.29, 6.74], [1.89, 8.41, 4.08], [3.29, 10.0, 5.76], [10.77, 1.33, 10.3], [5.17, 8.01, 6.95], [6.21, 5.6, 8.86], [6.33, 9.01, 9.48], [6.19, 3.03, 3.76], [6.69, 9.2, 1.72], [4.96, 8.97, 3.84], [0.48, 2.57, 5.06], [1.49, 5.54, 3.71], [0.34, 4.99, 9.76], [2.22, 4.08, 6.76], [4.83, 0.59, 3.51], [8.58, 4.44, 7.65], [3.69, 9.88, 8.71], [7.77, 9.28, 4.75], [9.94, 7.57, 4.08], [0.69, 3.72, 1.5], [0.06, 6.75, 7.6], [7.55, 6.74, 2.69], [2.54, 2.39, 10.98], [8.27, 2.14, 9.27], [8.44, 7.4, 7.8], [4.33, 10.76, 0.48], [8.18, 10.26, 7.45], [3.67, 8.35, 1.48], [4.14, 7.43, 9.7], [8.24, 10.57, 10.63], [3.3, 3.31, 3.61], [4.82, 4.69, 6.22], [4.1, 6.45, 3.7]], "Sn": [[4.44, 1.78, 10.68], [3.62, 0.25, 7.26], [4.66, 5.58, 10.37], [7.25, 3.86, 9.15], [6.31, 10.19, 0.06], [1.38, 10.2, 5.1], [8.06, 2.22, 3.21], [8.97, 10.67, 5.61], [4.09, 3.43, 7.59]]}}, "density": {"method": "The volume that VASP's r²SCAN+rVV10 gave after the learned potential's quench.", "known_error": "It was 4% from the measured density (root mean square) in 45 oxide glasses and dense films.", "g_per_cm3": 6.37}, "thermal_conductivity": {"method": "Calculated by the harmonic theory of Allen and Feldman, in r²SCAN+rVV10 without spin, by our plane-wave PAW DFT code. That relaxed the cell's atoms again at its volume, to 0.003 eV/Å, and found its force constants by perturbation theory, at 500 eV and Γ. They were interpolated to 4×4×4 wavevectors, with the long-ranged forces of the Born charges. A mode's diffusivity sums its couplings to the others by the heat flux, and we gave that sum's delta function a Gaussian's standard deviation of 1 meV, which is four spacings of the lower half of the modes. The modes have Bose–Einstein statistics, and the structure is frozen at every temperature. Anharmonicity, the long free paths of sound waves, any electrons' heat and a film's interfaces are left out.", "known_error": "It usually reads low, and it failed its check on films. For about 55 bulk oxide glasses at room temperature, it gave a median 0.8 of the measured value, and 0.65 to 1.1 for eight in ten. About a quarter of those were measured as diffusivities, which we multiplied by our own heat capacities. For 19 oxide and nitride films the median was 0.8 too, but that range was 0.5 to 1.6, and it predicted the changes between one laboratory's films no better than assuming none. In–Zn and In–Ga–Zn oxides read 0.45 to 0.75, and no oxide of Hf or Zr could be checked. Other temperatures are nearly unchecked, and the cold values can be much lower still, as Si₃N₄'s was at 100 K.", "at_300_k_w_per_m_k": 0.756, "along_x_y_and_z_at_300_k_w_per_m_k": [0.773, 0.729, 0.766], "by_temperature_w_per_m_k": {"100 K": 0.42, "150 K": 0.554, "200 K": 0.647, "250 K": 0.711, "300 K": 0.756, "400 K": 0.81, "500 K": 0.839, "600 K": 0.857}}, "dielectric_response": {"method": "Perturbation theory in r²SCAN+rVV10 by our DFT code, on a shifted 2×2×2 mesh, with the ions' part from the harmonic modes at Γ. One soft mode can dominate that part in a cell.", "known_error": "These weren't themselves checked against measurements. In 356 oxide cells both constants were a median 2% above those of a method in VASP, whose static constant erred by about 25% against measured oxides. That one was 1.6 to 1.8 times too high for five of nine films with much La or Zr, and only 0.4 to 0.6 of the four highest measured constants, those of Nb₂O₅, SrTa₂O₆, LaLuO₃ and a bismuth borate.", "electronic_dielectric_constant": 4.22, "static_dielectric_constant": 14.1, "mean_born_charges_e": {"Al": 2.76, "In": 3.26, "O": -2.09, "Sn": 3.97}}, "run_times": ["r²SCAN+rVV10 relaxation, perturbation theory with a field and Allen–Feldman sums in our DFT code (102 atoms): 728 s on 16 vCPUs (AMD EPYC)."]}